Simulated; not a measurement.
{"film": "amorphous Ga–Zn oxide (Ga:Zn = 1:2)", "defect": "one added O", "series": "Added O atoms in amorphous Ga–Zn oxide (Ga:Zn = 1:2), from site to site", "method": "Plane-wave PAW DFT in our DFT code, at the one k-point (¼, ¼, ¼) and at the film's own fixed lattice. r²SCAN found the structures, with the middle of a smooth cutoff at 330 eV in the searches and then at 540 eV. HSE06, DD-PBE0 and HISS are single points at those structures, at 510 eV. DD-PBE0 has 1/ε∞ = 0.302 of exact exchange, by the film's calculated ε∞, and HISS is a double range-separated hybrid. An even number of electrons was relaxed without spin, and then tested for a lower magnetic state in r²SCAN, but in the hybrids only at a peroxide's saddles with a narrow gap. \"HSE06, relaxed\" is no single point, but has each structure converged again in HSE06. At each charge DFT relaxed starting structures about the site. Where a first round of those gave a form of the wanted sort, with an even number of electrons, a learned potential proposed more. The lowest form of that sort was taken, which needn't be the lowest in the cell. Where hops were searched, it then settled, step by step, into any lower minimum that it reaches with its charge kept, either over less than 0.2 eV or, if that minimum is no hop away, by a way no higher than its lowest hop. The film wasn't annealed about it. At −2 the added O is an oxide ion like the rest, and is taken to be the one that is left over when all O are matched to the perfect film's sites by the least movement. At 0 two O are bonded, as a peroxide. The first starts lay within about 3.5 Å of the chosen O, and were followed wherever they relaxed to. The charge −1, which has one hole within 4.2 Å of the added O, was searched from their forms. A single hole counts as trapped if two atoms have at least 0.45 of its spin in r²SCAN, by Hirshfeld's moments. r²SCAN tends to spread a hole, and to distort the film too little about it. It may find none where a hybrid would, and the hybrids' single points may bind one too weakly. That, or a missed form, would make the correlation energy U too low. So a hole was also relaxed in HSE06 directly, with the metals pushed back from one O near the defect, and the spin set there. It began from r²SCAN's lowest minimum, or from the form with no hole, and r²SCAN's starts may include its result. In \"HSE06, relaxed\", levels and comparisons between sites take the lower of the two forms, unless that hole went over 4.2 Å away. Where it's over 0.1 eV the lower, those comparisons leave out the other methods' values that involve this charge, as a film's means always do. They leave out those values in every method where HSE06's hole didn't stay at the defect, and r²SCAN's lies over 0.2 eV above one that spread or went elsewhere. A formation energy has the Fermi level at the same method's conduction edge, counts O from ½O₂ at rest, and has Kumagai and Oba's correction for a charge's images. A level (q/q′) is the Fermi level at which those charges' lowest forms tie. Unless they say otherwise, levels are counted from the same method's conduction edge in the perfect cell, with its atoms at rest, so a positive one is in the band. The valence edge is that cell's highest filled level, and a level under it means that the holes would rather be in the band. Two charges' forms may lie at different places, and what is calculated from both then includes the energy of that move. The edges are from a 2×2×2 mesh through Γ. Electrons that spread over more than a quarter of the atoms are the band's, and give no value. Atoms' charges and spins, lengths and harmonic wavenumbers are r²SCAN's, the last with all but the defect's own atoms held. A free energy adds the ideal gases, those atoms' modes and an O₂'s spin states, less the chosen O's three modes for each O of the film that those atoms include or replace, and no other change in the film's vibrations or edges. To see whether the glass itself had relaxed, each of r²SCAN's forms was undone and relaxed, which can miss a gain. A form one hop away wasn't, and may include one. It's the end of a hop that was recorded, and others may end lower. In, Ga and Zn count as bonded to O, F or N within 2.65, 2.35 and 2.5 Å, and to Cl within 0.35 more. Two anions are bonded within 2.1 Å, or 2.3 with Cl. A metal's count of O leaves out an added O₂. Its bond to O is broken or made if it passes that length by 0.15 Å on both sides. Coordinates are in Å from the middle of the defect's anions, or from the O that has most of a lone hole, as are a form's distances to the chosen site and to other forms. The film's change leaves out any atom that is added or taken out, with its bonds.", "film's_making": "The film is modelled by 7 cubic, periodic and stoichiometric cells of 156 atoms, with no surface and no hydrogen of their own. A learned potential cooled each from a melt, at 30 K/ps from 1,900 to 700 K, at no pressure. Most compositions were cooled more slowly, but those like this one then tend to crystallise. 1 more of this film's cells was dropped for beginning to crystallise. r²SCAN relaxed the cells to zero pressure, though a cube keeps a shear stress of about 1 GPa, and aged them: it put a vacancy (neutral, and +2) or a proton at each O, or a hydride beside each metal atom, relaxed, undid that and relaxed again, and kept any form that was over 0.04 eV lower with no O–O or metal–metal bond. A wider search can still find lower ones. A sputtered or ALD film isn't made so, and its structure may differ.", "known_errors": "At 30 sites of ten such defects in three compositions, r²SCAN's search was repeated with up to twice the starts and other random shakes. Of their 55 forms, 51 kept their energy within 0.05 eV. The other four differed by 0.3 to 0.5 eV (20 to 35% of r²SCAN's mean gap), two each way, so a search can miss a lower form. In cells four times as large, relaxed again in r²SCAN at the lower cutoff and with no new search, 55 formation energies moved by 0.13 eV, and 39 levels by 0.12 (root mean squares; both about 9% of that gap). Those of charged added O, of two holes and of two trapped electrons moved by up to 0.5. At the same structures, 16 r²SCAN levels differed in VASP by 0.04 eV, and 47 formation energies by 0.08 (root mean squares; 3 and 6% of that gap). From each method's conduction edge, 27 two-electron levels of added O, and of N, F or Cl in an O's place, lay on average 0.60 eV higher in r²SCAN than in the RPA with G₀W₀'s edge, and 0.42 higher in HSE06 (20 and 14% of G₀W₀'s gap). DD-PBE0's and HISS's differed from the RPA's by 2 and 4% of it (root mean squares).", "lab_check": "No energy or level of this defect in an amorphous film was compared with a measurement, so those and their trends with composition are unchecked. We found no sound measured energy of a peroxide of In, Ga or Zn. In crystals, the enthalpies of making Li₂O₂, SrO₂ and BaO₂ from their metals' oxides and O₂ were compared with measured ones, at 298 K and with r²SCAN's harmonic modes. HSE06's were too high by 0.29 eV for each added O (a root mean square; 49% of their size), which misses our bar of 0.2 eV, DD-PBE0's by 49%, HISS's by 41% and r²SCAN's by 27%. HSE06's changes between metals were off by 17% of the measured changes, within our bar of 50%. HSE06's gap of amorphous InGaZnO₄ is 21% under measured ones, and DD-PBE0's and HISS's are 8 to 9% over.", "cell": {"atoms": "Ga24 Zn48 O84", "side_Å": 12.61, "film's_density_g/cm³": 5.14}, "site": "cell 3, site 124, an O that was chosen at random, apart from its cell's others", "cell's_gap_eV": {"r²SCAN": 1.33, "HSE06": 2.56, "DD-PBE0": 3.78, "HISS": 3.45, "HSE06, relaxed": 2.59}, "calculated_static_permittivity_in_the_correction": 10.6, "charges": [{"charge": "0", "starting_structures": "42", "it_is": "a peroxide ion", "bonds": ["O–O at 1.502 Å"], "its_anions": [{"atom": "O", "its_metals_(and_how_many_O_each_has)": "Ga at 1.90 Å (4 O), Zn at 2.08 Å (4 O)", "Bader_charge_e": -0.71}, {"atom": "O", "its_metals_(and_how_many_O_each_has)": "Zn at 1.92 Å (4 O), Zn at 1.98 Å (4 O)", "Bader_charge_e": -0.69}], "from_the_chosen_site_Å": 0.23, "film's_change": {"furthest_move": "O by 0.67 Å", "move_over_0.5_Å": "1 O", "bonds_broken": "2 Zn–O"}, "atoms_within_3.5_Å_xyz": "O -0.65 0.08 -0.36; O 0.65 -0.08 0.36; Ga 0.01 -0.90 -1.85; Zn 0.34 0.51 2.17; Zn 2.08 1.03 -0.45; Zn -2.18 0.08 1.05; O 1.66 -0.06 -2.19; O 0.30 -2.61 -1.15; O -1.28 -0.60 2.57; O 0.02 2.47 1.97; O -0.22 2.07 -2.71", "its_own_atoms'_wavenumbers_cm⁻¹": [841, 569, 514, 320, 246, 192], "formation_energy_eV": {"r²SCAN": 0.3, "HSE06": 0.41, "DD-PBE0": 0.38, "HISS": 0.25, "HSE06, relaxed": 0.4}, "to_add_for_a_free_energy_eV": {"against": "0.2 bar of O₂"}}, {"charge": "−1", "starting_structures": "8, of which 7 spread the hole over many atoms", "its_anions": [{"atom": "O", "its_metals_(and_how_many_O_each_has)": "Ga at 1.86 Å (5 O), Zn at 1.93 Å (4 O)", "Bader_charge_e": -1.02, "spin": 0.49}], "atoms_with_at_least_0.1_of_the_hole's_spin": [{"atom": "O", "its_metals_(and_how_many_O_each_has)": "Ga at 1.86 Å (5 O), Zn at 1.93 Å (4 O)", "Bader_charge_e": -1.02, "spin": 0.49, "is_the_defect's_own_atom": true}, {"atom": "O", "its_metals_(and_how_many_O_each_has)": "Zn at 1.88 Å (4 O), Zn at 1.93 Å (4 O), Ga at 2.00 Å (5 O)", "Bader_charge_e": -1.09, "spin": 0.35, "from_the_first_Å": 2.35, "is_the_defect's_own_atom": false}], "from_the_chosen_site_Å": 1.72, "film's_change": {"furthest_move": "O by 0.73 Å", "move_over_0.5_Å": "1 O", "bonds_broken": "1 Zn–O"}, "atoms_within_3.5_Å_xyz": "O 0.00 0.00 0.00; Ga 1.56 -0.46 -0.91; Zn -0.67 0.31 1.79; O 2.18 0.32 0.83; Ga -2.40 0.65 -0.50; O -2.34 -0.44 1.12; O 0.77 -0.55 -2.61; O -1.48 2.10 -1.16; Zn -2.05 -2.13 0.05; O 1.89 -2.29 -0.42; O -2.54 -0.85 -1.56; Zn -0.90 -1.48 -2.58; O -0.54 -2.87 1.47; O 0.32 -0.30 3.28; O 1.34 2.34 -1.95; O -1.10 2.23 2.20; Zn 1.95 0.72 2.65; Zn -1.05 3.19 0.45; Ga 0.45 -3.39 -0.03", "formation_energy_eV": {"r²SCAN": -0.23, "HSE06": -0.08, "DD-PBE0": -0.59, "HISS": -0.51, "HSE06, relaxed": -0.12}, "of_which_the_images'_correction_in_r²SCAN_eV": 0.16, "the_hole_as_it_relaxed_in_HSE06_directly,_with_that_method's_lengths_and_spins": {"its_anions": [{"atom": "O", "its_metals_(and_how_many_O_each_has)": "Zn at 2.01 Å (4 O), Ga at 2.03 Å (5 O), Ga at 2.20 Å (5 O)", "spin": 0.77}], "atoms_with_at_least_0.1_of_the_hole's_spin": [{"atom": "O", "its_metals_(and_how_many_O_each_has)": "Zn at 2.01 Å (4 O), Ga at 2.03 Å (5 O), Ga at 2.20 Å (5 O)", "spin": 0.77, "is_the_defect's_own_atom": true}], "from_the_chosen_site_Å": 2.07, "from_the_other_charges'_forms_Å": {"0": 2.1, "−2": 0.1}, "film's_change": {"furthest_move": "O by 0.57 Å", "move_over_0.5_Å": "1 O", "bonds_broken": "1 Zn–O"}, "formation_energy_eV": {"HSE06, relaxed": -0.02}}}, {"charge": "−2", "starting_structures": "39", "it_is": "an oxide ion", "its_anions": [{"atom": "O", "its_metals_(and_how_many_O_each_has)": "Ga at 1.88 Å (5 O), Zn at 1.95 Å (4 O), Ga at 2.03 Å (5 O), Zn at 2.47 Å (6 O)", "Bader_charge_e": -1.32}], "from_the_chosen_site_Å": 2.17, "film's_change": {"furthest_move": "O by 0.55 Å", "move_over_0.5_Å": "1 O", "bonds_broken": "1 Zn–O"}, "atoms_within_3.5_Å_xyz": "O 0.00 0.00 0.00; Ga 1.76 -0.06 -0.66; Zn -0.25 0.49 1.87; Ga -1.83 0.80 -0.32; Zn -1.63 -1.84 0.23; O -2.02 -0.25 1.41; O 1.11 -0.20 -2.45; O 2.40 0.86 0.88; O -2.24 -0.64 -1.42; Zn -0.53 -1.20 -2.40; O -1.09 2.36 -1.04; O 2.22 -1.93 -0.22; O -0.16 -2.65 1.62; O -0.45 -2.89 -1.23; Ga 0.83 -3.11 0.10; O -0.69 2.47 2.32; O 0.72 -0.05 3.40", "its_own_atoms'_wavenumbers_cm⁻¹": [635, 454, 265], "formation_energy_eV": {"r²SCAN": -1.41, "HSE06": -1.69, "DD-PBE0": -2.73, "HISS": -2.56, "HSE06, relaxed": -1.74}, "of_which_the_images'_correction_in_r²SCAN_eV": 0.62, "to_add_for_a_free_energy_eV": {"against": "0.2 bar of O₂", "100 °C": 0.39}}], "between_the_charges'_forms_in_r²SCAN_Å": {"0 and −1": 1.8, "0 and −2": 2.2, "−1 and −2": 0.5}, "levels_from_the_conduction_edge_eV": {"(0/−2)": {"r²SCAN": -0.85, "HSE06": -1.05, "DD-PBE0": -1.55, "HISS": -1.4, "HSE06, relaxed": -1.07}, "(0/−1)": {"r²SCAN": -0.53, "HSE06": -0.49, "DD-PBE0": -0.97, "HISS": -0.76, "HSE06, relaxed": -0.53}, "(−1/−2)": {"r²SCAN": -1.18, "HSE06": -1.61, "DD-PBE0": -2.14, "HISS": -2.04, "HSE06, relaxed": -1.61}}, "those_levels_over_the_valence_edge_eV": {"(0/−2)": {"r²SCAN": 0.48, "HSE06": 1.51, "DD-PBE0": 2.22, "HISS": 2.05, "HSE06, relaxed": 1.52}, "(0/−1)": {"r²SCAN": 0.8, "HSE06": 2.06, "DD-PBE0": 2.81, "HISS": 2.69, "HSE06, relaxed": 2.06}, "(−1/−2)": {"r²SCAN": 0.16, "HSE06": 0.95, "DD-PBE0": 1.64, "HISS": 1.41, "HSE06, relaxed": 0.98}}, "correlation_energy_U,_the_second_electron's_level_less_the_first's_eV": {"r²SCAN": -0.64, "HSE06": -1.12, "DD-PBE0": -1.17, "HISS": -1.28, "HSE06, relaxed": -1.08}, "stablest_of_these_charges_at_the_conduction_edge,_before_any_hop": {"r²SCAN": "−2", "HSE06": "−2", "DD-PBE0": "−2", "HISS": "−2", "HSE06, relaxed": "−2"}, "those_methods_agree_on_it": true, "notes": ["At charge −1, r²SCAN's search also reached a form that is 0.19 eV lower, but isn't counted, as it spreads its hole over many atoms."], "note_on_the_runs": "A run of rough relaxations has up to four, with the time of all and the steps of the longest.", "run_times": ["rough r²SCAN relaxations of a search, in our DFT code, 34 runs (156 to 157 atoms): 56 to 1,590 s each on 4 vCPUs (AMD EPYC, Intel Xeon).", "relaxations with a learned potential, and not DFT, 2 runs (157 atoms): 3 to 6 s each on one shared H100.", "r²SCAN relaxation and single point, in our DFT code, 4 runs (156 to 157 atoms): 153 to 1,285 s each on 8 vCPUs (AMD EPYC, Intel Xeon).", "single points in HSE06, DD-PBE0, HISS, with the search for lower states, in our DFT code, 4 runs (156 to 157 atoms): 35 to 115 s each on one H100.", "HSE06 relaxation and single point, in our DFT code, 5 runs (156 to 157 atoms): 19 to 52 s each on one H100.", "r²SCAN force constants by finite differences, in our DFT code, 3 runs (156 to 157 atoms): 138 to 724 s each on 8 vCPUs (AMD EPYC, Intel Xeon).", "the molecule O₂ in each method, in our DFT code (2 atoms): 43 s on one H200.", "single points in r²SCAN, HSE06, DD-PBE0, HISS, with the search for lower states, in our DFT code (156 atoms): 112 s on one H100.", "single points in HSE06, with the search for lower states, in our DFT code (156 atoms): 38 s on one H100."]}